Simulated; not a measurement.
{"formula": "AlCrMoO6", "space_group": "P4_2nm", "property": "electronic permittivity and Born charges", "method": {"name": "HSE06 perturbation theory, with the ions held, on the structure from r²SCAN+U (U = 1 eV on Cr and 2.7 eV on Mo), in its magnetic order", "program": "dft", "known_error": "In our tests of HSE06 on 15 magnetic insulators, beside four in which it gave no value or didn't finish, the electronic permittivity was typically 6% from the measured one, and no crystal's mean error was much over 10%, except in two compounds of Eu, whose values were 20 and 51% too high."}, "notes": ["The indices and the reflectance, at normal incidence, hold well below the gap and above the vibrations, and the polarisability is by Clausius and Mossotti's relation. A single permittivity is a mean over directions, and the single index and the reflectance follow from the mean electronic permittivity. The principal indices are listed lowest first, and the birefringence is their spread.", "Tensors have x along a and y in the plane of a and b, and a Born tensor is that of the atom at its site's listed position, with a row for each direction of the field. An element's sites are numbered in the structure's order.", "The structure's stability wasn't tested in HSE06.", "The remaining notes are on the crystal's structure and ground state.", "In our tests on oxides, the gap in r²SCAN with a U missed measured ones by 0.5 eV on average, and was about as often too wide as too narrow.", "r²SCAN+U can choose the wrong magnetic order, or give one to a crystal that really has none."], "caution": "Some of these results are doubtful; see the notes after them.", "values": {"electronic_permittivity": 5.64, "refractive_index": 2.37, "principal_refractive_indices": [2.338, 2.338, 2.447], "birefringence": 0.11, "reflectance_below_the_gap": 0.166, "electronic_polarisability_Å3_per_formula_unit": 13.0, "electronic_permittivity_tensor": [[5.46, 0, 0], [0, 5.46, 0], [0, 0, 5.99]], "born_charges_e": [{"site": "Al", "mean": 3.71, "tensor": [[3.58, -0.58, 0], [-0.58, 3.58, 0], [0, 0, 3.99]]}, {"site": "Cr", "mean": 3.61, "tensor": [[3.47, -0.64, 0], [-0.64, 3.47, 0], [0, 0, 3.9]]}, {"site": "Mo", "mean": 8.08, "tensor": [[7.69, -0.78, 0], [-0.78, 7.69, 0], [0, 0, 8.87]]}, {"site": "O1", "mean": -2.6, "tensor": [[-2.37, -1.16, -1.06], [-1.16, -2.37, -1.06], [-0.57, -0.57, -3.05]]}, {"site": "O2", "mean": -2.62, "tensor": [[-2.99, -1.76, 0.1], [-1.76, -2.99, 0.1], [0.4, 0.4, -1.89]]}, {"site": "O3", "mean": -2.48, "tensor": [[-2.0, -0.83, 0.61], [-0.83, -2.0, 0.61], [0.59, 0.59, -3.44]]}]}, "structure": {"cell": {"a": 4.533, "c": 8.722}, "sites": [["Al", "2a", 0, 0, 0], ["Cr", "2a", 0, 0, 0.3298], ["Mo", "2a", 0, 0, 0.663], ["O", "4c", 0.191, 0.191, 0.8325], ["O", "4c", 0.1969, 0.1969, 0.1598], ["O", "4c", 0.2025, 0.2025, 0.5061]], "relaxed_in": "r²SCAN+U (U = 1 eV on Cr and 2.7 eV on Mo)", "starting_structure": "a calculated one from the Alexandria database"}, "ground_state": {"method": "r²SCAN+U", "program": "dft", "energy_above_hull_meV_per_atom": 33, "magnetic_order": "antiferromagnetic"}, "notes_on_the_results": {"notes": ["Where the gap without exact exchange is narrow or closed, as it is here, HSE06's electronic permittivity can be far off."]}, "run_times": {"this_property": ["HSE06 single point (18 atoms, 75 k-points, spin-polarised): 55 s on 16 vCPUs (AMD EPYC).", "HSE06 DFPT permittivity and Born charges with their ground state (18 atoms, 75 k-points, further k-points of its own for the field's response, spin-polarised): 8.8 min on 32 vCPUs (Intel Xeon).", "Together these used 4.9 vCPU-hours."]}}